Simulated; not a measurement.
{"material": "amorphous SiO₂/largely crystalline HfO₂ with an oxide layer of 75% Gd and 25% In", "family": "dipole layers between amorphous silica and largely crystalline hafnia", "design": {"dopant": "Gd", "codopant": "In", "share": 25}, "added_cations_1e14_per_cm2": {"Gd": 5.44, "In": 1.81}, "method": "Learned potentials made this structure. NEP89 quenched the two films, and PET-MAD relaxed them, and then, with every mass set to 25 u, melted the middle of the stack at 5000 K, held it at 3200 K for 4.5 ps, cooled it to 1400 K in 9 ps and then to 100 K, and relaxed it. r²SCAN in VASP at 420 eV (PAW, Γ point, dipole correction) then relaxed it for up to 12 steps, towards 0.12 eV/Å. Atoms tagged 0 stayed where the potentials put them, and those tagged 2 moved as one body. A threshold shift is the vacuum step of a blank, which is the same stack with a layer of HfO₂, less this stack's. The learned potential is poor for open 4f shells, so it melted Y in place of Gd, and only the DFT relaxation tells the two apart. There Gd is trivalent, with its 4f electrons held in the core, so their levels are left out of the gap. Our DFT code has no PAW file of Eu, Gd or Yb with 4f in the core, so VASP calculated these cells. The undoped ones are our DFT code's.", "check_against_measurements": "This method missed its check: for six elements, differences between mean shifts were 0.32 V off, where 0.25 was allowed and predicting no change gives 0.44. That supports a large change's direction, and not its size. The other quantities are unchecked. Measured with Gd alone, in other stacks: about −0.35 V from a cap of unknown dose, though +0.11 V without the gate's silicon overlayer (Caraveo-Frescas et al., Applied Physics Letters, 2012). No measured shift was compared for In.", "limits": "There is no silicon channel, gate metal or fixed charge, and the layer was put at the interface by hand. The potentials have no explicit long-range electrostatics. PET-MAD's energies favour large dipoles more than r²SCAN's do, so it probably exaggerates differences between layers. The slab's free faces can set its gap. The melt's height is fixed by an assumed volume for each oxide, which the added thickness mostly repeats.", "note": "This is one small glass. Its step scatters from glass to glass by 0.6 to 1.2 V, depending on the layer, so only the mean of many is a prediction. A state's shares are of its weight inside VASP's PAW spheres, and another division would give other shares.", "zero_of_the_shifts": "The blank only adds HfO₂ to HfO₂, which should shift nothing, yet its vacuum step lies 0.26 ± 0.05 V from that of the stack with no layer, for an unknown cause. So the zero of these shifts is unsure by about that much, and those from the blank were mostly more negative than the measured ones.", "threshold_shift_of_all_cells_V": {"mean": -0.324, "standard_error": 0.075, "cells": 127, "mean_from_the_stack_with_no_layer": -0.064}, "r2SCAN": {"vacuum_step_hafnia_less_silica_eV": -1.647, "slab_gap_eV": 3.914, "highest_filled_state_shares": {"O": 0.95, "Si": 0.0, "Hf": 0.0, "Gd": 0.05, "In": 0.0}, "lowest_empty_state_shares": {"O": 0.14, "Si": 0.0, "Hf": 0.86, "Gd": 0.0, "In": 0.0}, "threshold_shift_V": -0.277, "largest_force_left_eV_per_angstrom": 0.095, "dopants": {"Gd": {"effective_coordination_number": 5.46, "oxygen_bond_angstrom": 2.293, "share_of_its_oxygens_on_Si": 0.52, "share_of_its_oxygens_on_Hf": 0.52}, "In": {"effective_coordination_number": 4.72, "oxygen_bond_angstrom": 2.111, "share_of_its_oxygens_on_Si": 0.3, "share_of_its_oxygens_on_Hf": 0.6}}, "Si_O_Si_bridges": 41, "oxygens_on_one_Si": 14, "O_O_bonds": 0}, "structure_from_the_learned_potentials": {"cell_angstrom": [10.5, 10.5, 29.0], "elements": "O O O O O Si O Si O O O O Si O Si O Si O Si O O O O Si O Si Si Si O Si O O O Si O Si Si O Si Si O O Si O O Si O Si O O O O O O O Si Si O O O O Si O O O O O O Si O O Si O O O O Hf O Hf Hf Hf Hf O O O O O O O Hf O O O O O O Hf O Hf Hf O O O O O O Hf O O O O Hf O Hf O O O Hf O Hf O O O O Hf O O O O O Hf Hf Hf O O Hf Hf O O Hf O Hf Hf Hf O Gd O Gd Gd Gd In In O O O O Gd O O Gd O O O O", "tags": "11101000101010011001111111101001000111111101001000110011101000000100001011211122222121222121112122121111212211212121222222112212221211111211211211111111111111111111", "positions_angstrom": [[5.48, 0.388, 10.509], [2.639, 7.487, 9.587], [5.92, 4.724, 13.141], [7.817, 4.798, 7.861], [1.742, 1.833, 11.909], [1.522, 1.25, 6.11], [5.402, 3.393, 7.604], [4.64, 0.647, 6.241], [8.219, 6.989, 14.168], [2.52, 8.545, 5.29], [3.85, 4.963, 9.602], [1.077, 5.396, 6.591], [5.045, 10.241, 9.105], [9.558, 6.74, 7.822], [8.636, 4.002, 6.705], [9.426, 0.889, 8.883], [2.654, 5.973, 10.213], [3.071, 0.876, 5.996], [10.462, 2.067, 8.463], [4.362, 9.539, 12.463], [5.97, 6.935, 16.474], [7.632, 6.955, 9.497], [7.395, 0.499, 18.377], [0.04, 5.152, 10.917], [9.676, 1.243, 11.432], [1.311, 6.979, 12.689], [9.627, 6.422, 14.857], [1.106, 8.886, 6.007], [6.425, 8.445, 11.374], [4.436, 5.568, 5.609], [0.708, 10.421, 5.547], [0.545, 2.755, 9.762], [4.964, 9.688, 5.608], [10.241, 6.297, 6.403], [1.336, 2.779, 5.504], [5.78, 9.986, 11.858], [5.492, 3.595, 14.191], [6.817, 0.307, 12.697], [3.376, 1.52, 14.764], [9.709, 0.042, 10.264], [8.504, 9.431, 10.24], [9.223, 5.013, 10.011], [2.011, 4.146, 6.137], [2.564, 6.166, 11.865], [1.316, 8.785, 7.634], [4.153, 4.334, 8.089], [4.586, 0.585, 15.427], [5.995, 3.208, 6.08], [0.04, 7.7, 5.625], [4.352, 5.691, 7.23], [1.265, 5.243, 9.85], [1.843, 8.453, 12.976], [7.597, 3.036, 5.974], [9.241, 5.176, 5.735], [0.65, 9.855, 10.383], [0.376, 2.382, 11.355], [7.266, 8.461, 9.924], [9.753, 3.099, 7.446], [0.039, 6.578, 11.716], [5.626, 4.54, 5.215], [3.855, 8.33, 7.529], [4.02, 8.399, 5.899], [4.667, 7.1, 5.163], [5.421, 1.825, 5.476], [1.115, 1.322, 7.655], [3.403, 9.946, 9.415], [2.792, 3.655, 7.49], [5.012, 0.698, 7.825], [2.661, 8.774, 8.551], [3.067, 4.83, 5.095], [2.55, 0.363, 14.007], [8.626, 5.834, 8.79], [1.11, 3.004, 18.425], [4.257, 5.85, 18.25], [2.294, 2.026, 23.904], [5.898, 5.602, 20.195], [4.036, 9.507, 19.838], [2.366, 5.302, 16.506], [7.544, 8.424, 23.477], [2.292, 5.837, 22.382], [0.543, 8.425, 23.48], [0.544, 3.173, 23.479], [7.544, 6.95, 22.089], [6.959, 3.075, 18.057], [0.543, 9.675, 21.895], [0.318, 5.495, 18.098], [0.544, 1.702, 22.089], [5.794, 7.278, 23.903], [0.544, 4.425, 21.896], [7.546, 8.27, 15.828], [9.291, 9.718, 23.85], [7.66, 8.207, 18.004], [3.936, 2.831, 18.591], [0.598, 6.551, 14.147], [9.292, 2.026, 23.903], [9.226, 3.057, 19.743], [4.044, 8.423, 23.48], [7.542, 1.701, 22.089], [4.145, 6.005, 15.929], [5.793, 5.837, 22.381], [5.766, 8.36, 19.702], [2.29, 5.249, 20.07], [9.512, 4.874, 15.286], [5.311, 4.361, 15.654], [2.293, 7.277, 23.905], [8.016, 10.126, 15.777], [5.792, 0.588, 22.378], [9.293, 7.276, 23.904], [2.276, 0.21, 20.195], [4.279, 0.187, 18.249], [4.041, 4.423, 21.898], [0.396, 4.282, 19.746], [7.543, 9.674, 21.893], [9.362, 6.958, 18.452], [4.041, 9.673, 21.896], [5.824, 3.069, 20.274], [2.291, 9.718, 23.853], [2.292, 0.588, 22.38], [0.544, 6.951, 22.09], [9.293, 0.589, 22.378], [5.793, 2.027, 23.904], [5.792, 4.469, 23.855], [5.801, 0.322, 20.341], [9.28, 5.615, 20.214], [7.543, 3.173, 23.48], [4.043, 1.701, 22.09], [2.77, 8.058, 19.554], [4.043, 6.95, 22.093], [7.541, 4.424, 21.896], [2.29, 4.468, 23.856], [6.079, 6.813, 18.472], [9.294, 5.838, 22.38], [7.57, 9.554, 19.745], [9.24, 8.315, 19.962], [6.039, 8.685, 14.51], [4.188, 4.393, 19.761], [2.178, 6.78, 18.061], [9.293, 4.467, 23.852], [9.313, 0.286, 20.238], [5.687, 1.664, 18.793], [5.794, 9.719, 23.852], [7.542, 4.152, 19.767], [0.492, 9.531, 19.733], [4.043, 3.173, 23.48], [7.703, 5.554, 18.18], [7.704, 3.911, 16.19], [2.385, 2.195, 15.895], [2.285, 10.292, 11.77], [2.38, 1.313, 17.967], [6.092, 6.879, 13.131], [6.592, 0.539, 14.674], [9.267, 1.48, 18.276], [6.152, 9.058, 8.88], [0.037, 3.89, 11.952], [0.595, 8.027, 18.31], [9.393, 2.659, 16.637], [3.675, 8.986, 14.594], [0.444, 0.231, 18.151], [3.169, 7.799, 16.613], [0.773, 3.812, 16.315], [9.419, 7.279, 16.274], [6.768, 2.632, 14.613], [4.157, 6.8, 14.156], [4.153, 2.695, 13.9]]}, "structure_after_r2SCAN": {"cell_angstrom": [10.5, 10.5, 29.0], "elements": "O O O O O Si O Si O O O O Si O Si O Si O Si O O O O Si O Si Si Si O Si O O O Si O Si Si O Si Si O O Si O O Si O Si O O O O O O O Si Si O O O O Si O O O O O O Si O O Si O O O O Hf O Hf Hf Hf Hf O O O O O O O Hf O O O O O O Hf O Hf Hf O O O O O O Hf O O O O Hf O Hf O O O Hf O Hf O O O O Hf O O O O O Hf Hf Hf O O Hf Hf O O Hf O Hf Hf Hf O Gd O Gd Gd Gd In In O O O O Gd O O Gd O O O O", "tags": "11101000101010011001111111101001000111111101001000110011101000000100001011211122222121222121112122121111212211212121222222112212221211111211211211111111111111111111", "positions_angstrom": [[5.52, 0.33, 10.537], [2.659, 7.475, 9.583], [6.472, 4.504, 13.19], [7.817, 4.798, 7.861], [1.742, 1.792, 11.992], [1.522, 1.25, 6.11], [5.402, 3.393, 7.604], [4.64, 0.647, 6.241], [8.672, 6.728, 14.298], [2.52, 8.545, 5.29], [3.886, 4.942, 9.599], [1.077, 5.396, 6.591], [5.074, 10.232, 9.105], [9.558, 6.74, 7.822], [8.636, 4.002, 6.705], [9.449, 0.872, 8.887], [2.715, 5.961, 10.2], [3.071, 0.876, 5.996], [10.462, 2.067, 8.463], [4.546, 9.392, 12.502], [6.532, 6.756, 16.623], [7.607, 6.931, 9.456], [8.125, 0.263, 18.565], [0.087, 5.144, 10.951], [9.705, 1.195, 11.424], [1.527, 6.889, 12.721], [10.088, 6.172, 14.968], [1.106, 8.886, 6.007], [6.559, 8.396, 11.35], [4.436, 5.568, 5.609], [0.708, 10.421, 5.547], [0.569, 2.722, 9.776], [4.964, 9.688, 5.608], [10.241, 6.297, 6.403], [1.336, 2.779, 5.504], [5.912, 9.906, 11.853], [6.034, 3.378, 14.241], [6.976, 0.214, 12.677], [3.85, 1.347, 14.796], [9.778, 0.006, 10.25], [8.599, 9.368, 10.18], [9.253, 5.092, 10.052], [2.011, 4.146, 6.137], [2.731, 6.113, 11.849], [1.316, 8.785, 7.634], [4.153, 4.334, 8.089], [4.987, 0.32, 15.45], [5.995, 3.208, 6.08], [0.04, 7.7, 5.625], [4.352, 5.691, 7.23], [1.308, 5.236, 9.884], [2.029, 8.373, 13.026], [7.597, 3.036, 5.974], [9.241, 5.176, 5.735], [0.737, 9.848, 10.387], [0.398, 2.343, 11.374], [7.321, 8.45, 9.876], [9.753, 3.099, 7.446], [0.181, 6.534, 11.822], [5.626, 4.54, 5.215], [3.855, 8.33, 7.529], [4.02, 8.399, 5.899], [4.667, 7.1, 5.163], [5.421, 1.825, 5.476], [1.115, 1.322, 7.655], [3.438, 9.928, 9.42], [2.792, 3.655, 7.49], [5.012, 0.698, 7.825], [2.661, 8.774, 8.551], [3.067, 4.83, 5.095], [2.909, 0.29, 14.034], [8.626, 5.834, 8.79], [1.785, 2.718, 18.575], [4.906, 5.62, 18.404], [3.017, 1.696, 24.012], [6.596, 5.313, 20.312], [4.725, 9.238, 19.959], [3.021, 5.097, 16.635], [8.267, 8.094, 23.585], [3.015, 5.507, 22.49], [1.266, 8.095, 23.588], [1.267, 2.843, 23.587], [8.267, 6.62, 22.197], [7.586, 2.837, 18.196], [1.266, 9.345, 22.003], [0.976, 5.218, 18.224], [1.267, 1.372, 22.197], [6.518, 6.949, 24.011], [1.267, 4.095, 22.004], [8.054, 8.034, 15.938], [10.014, 9.388, 23.958], [8.29, 7.951, 18.132], [4.648, 2.562, 18.742], [1.016, 6.344, 14.2], [10.016, 1.696, 24.011], [9.912, 2.802, 19.862], [4.767, 8.093, 23.588], [8.266, 1.371, 22.197], [4.76, 5.832, 16.013], [6.516, 5.507, 22.489], [6.422, 8.072, 19.835], [2.987, 4.965, 20.207], [10.057, 4.625, 15.404], [5.884, 4.173, 15.699], [3.016, 6.947, 24.013], [8.458, 9.897, 15.843], [6.516, 0.258, 22.486], [10.016, 6.947, 24.012], [3.01, -0.044, 20.335], [5.026, -0.09, 18.381], [4.764, 4.093, 22.006], [1.084, 4.013, 19.872], [8.266, 9.344, 22.001], [10.007, 6.686, 18.54], [4.764, 9.343, 22.004], [6.537, 2.787, 20.431], [3.014, 9.388, 23.961], [3.016, 0.258, 22.488], [1.267, 6.622, 22.198], [10.016, 0.259, 22.486], [6.516, 1.698, 24.012], [6.516, 4.139, 23.963], [6.5, 0.018, 20.47], [9.976, 5.334, 20.332], [8.266, 2.843, 23.588], [4.767, 1.371, 22.198], [3.302, 7.897, 19.681], [4.766, 6.62, 22.201], [8.264, 4.094, 22.004], [3.013, 4.138, 23.964], [6.741, 6.542, 18.608], [10.017, 5.508, 22.488], [8.278, 9.268, 19.863], [9.944, 8.033, 20.04], [6.529, 8.458, 14.571], [4.884, 4.126, 19.883], [2.825, 6.52, 18.178], [10.016, 4.137, 23.96], [10.058, -0.029, 20.366], [6.398, 1.393, 18.966], [6.517, 9.389, 23.96], [8.234, 3.881, 19.88], [1.27, 9.179, 19.831], [4.766, 2.843, 23.588], [8.36, 5.299, 18.3], [8.29, 3.558, 16.265], [2.967, 2.035, 15.992], [2.425, 10.256, 11.825], [3.114, 1.048, 18.022], [6.596, 6.696, 13.122], [7.015, 0.235, 14.685], [10.042, 1.189, 18.449], [6.195, 9.067, 8.858], [0.04, 3.855, 11.946], [1.23, 7.729, 18.348], [10.037, 2.384, 16.804], [4.012, 8.783, 14.609], [1.202, -0.1, 18.28], [3.759, 7.575, 16.738], [1.378, 3.604, 16.442], [9.93, 7.036, 16.372], [7.258, 2.348, 14.682], [4.67, 6.588, 14.226], [4.672, 2.502, 13.954]]}, "run_times": ["melt and quench of 2 cells with the learned potential PET-MAD, 64 runs (164 atoms): 2,525 to 8,018 s each on 4 vCPUs (AMD EPYC, Intel Xeon).", "r²SCAN relaxation in VASP, 128 runs (164 atoms): 1,011 to 12,956 s each on 16 vCPUs (AMD EPYC, Intel Xeon).", "HSE06 single point in VASP, 4 runs (164 atoms): 1,352 to 2,880 s each on 16 vCPUs (AMD EPYC)."]}